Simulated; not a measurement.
{"material": "amorphous SiO₂/largely crystalline HfO₂ with an oxide layer of 75% Mg and 25% Ba", "family": "dipole layers between amorphous silica and largely crystalline hafnia", "design": {"dopant": "Mg", "codopant": "Ba", "share": 25}, "added_cations_1e14_per_cm2": {"Ba": 1.81, "Mg": 5.44}, "method": "Learned potentials made this structure. NEP89 quenched the two films, and PET-MAD relaxed them, and then, with every mass set to 25 u, melted the middle of the stack at 5000 K, held it at 3200 K for 4.5 ps, cooled it to 1400 K in 9 ps and then to 100 K, and relaxed it. r²SCAN at 500 eV (PAW, Γ point, dipole correction) then relaxed it for up to 12 steps, towards 0.12 eV/Å. Atoms tagged 0 stayed where the potentials put them, and those tagged 2 moved as one body. The undoped stacks' and crystalline oxides' values were calculated beforehand in the DFT code, with the same PAW files. A threshold shift is the vacuum step of a blank, which is the same stack with a layer of HfO₂, less this stack's.", "check_against_measurements": "This method missed its check: for six elements, differences between mean shifts were 0.32 V off, where 0.25 was allowed and predicting no change gives 0.44. That supports a large change's direction, and not its size. The other quantities are unchecked. No measured shift was compared for Ba.", "limits": "There is no silicon channel, gate metal or fixed charge, and the layer was put at the interface by hand. The potentials have no explicit long-range electrostatics. PET-MAD's energies favour large dipoles more than r²SCAN's do, so it probably exaggerates differences between layers. The slab's free faces can set its gap. The melt's height is fixed by an assumed volume for each oxide, which the added thickness mostly repeats.", "note": "This is one small glass. Its step scatters from glass to glass by 0.6 to 1.2 V, depending on the layer, so only the mean of many is a prediction. A state's shares are as the DFT code divides it among the atoms, and another division would give other shares.", "zero_of_the_shifts": "The blank only adds HfO₂ to HfO₂, which should shift nothing, yet its vacuum step lies 0.26 ± 0.05 V from that of the stack with no layer, for an unknown cause. So the zero of these shifts is unsure by about that much, and those from the blank were mostly more negative than the measured ones.", "threshold_shift_of_all_cells_V": {"mean": -0.705, "standard_error": 0.079, "cells": 128, "mean_from_the_stack_with_no_layer": -0.441}, "r2SCAN": {"vacuum_step_hafnia_less_silica_eV": -1.175, "slab_gap_eV": 4.151, "highest_filled_state_shares": {"O": 0.95, "Si": 0.01, "Hf": 0.03, "Mg": 0.01, "Ba": 0.01}, "lowest_empty_state_shares": {"O": 0.39, "Si": 0.0, "Hf": 0.6, "Mg": 0.01, "Ba": 0.0}, "threshold_shift_V": 0.03, "largest_force_left_eV_per_angstrom": 0.074, "dopants": {"Ba": {"effective_coordination_number": 6.01, "oxygen_bond_angstrom": 2.839, "share_of_its_oxygens_on_Si": 0.5, "share_of_its_oxygens_on_Hf": 0.75}, "Mg": {"effective_coordination_number": 4.51, "oxygen_bond_angstrom": 2.044, "share_of_its_oxygens_on_Si": 0.25, "share_of_its_oxygens_on_Hf": 0.83}}, "Si_O_Si_bridges": 42, "oxygens_on_one_Si": 12, "O_O_bonds": 0}, "structure_from_the_learned_potentials": {"cell_angstrom": [10.5, 10.5, 28.0], "elements": "O O O O O O O O O Si O O Si Si O Si Si Si O O O O O O O Si O O O O O Si O O O O O O O O O O Si Si Si O Si O O O Si O O O Si Si O O Si Si Si O Si O Si Si O O Si O Si Si O Hf O O Hf Hf Hf O O Hf Hf O O O O Hf O O O O Hf Hf Hf Hf Hf O O O O Hf Hf O O O Hf O Hf O O O Hf Hf O O Hf O O Hf O Hf O O O Hf Hf O O O O O O Hf O O O O O O O O O O O Mg Mg O Mg O Mg O Mg Ba Ba O O O O Mg", "tags": "0110111011010100010100100010011100100001110011011111110100010000010011112111221212211112112211111122211222221222112122222212122111112212221211111111111111111111", "positions_angstrom": [[2.528, 2.356, 7.578], [2.531, 8.078, 10.515], [9.141, 10.439, 10.508], [9.384, 2.866, 5.305], [2.876, 2.388, 12.188], [9.018, 5.218, 17.249], [0.039, 1.199, 12.623], [5.701, 1.542, 7.963], [3.907, 2.325, 9.83], [1.332, 7.454, 9.712], [9.777, 0.232, 5.575], [0.935, 6.052, 10.498], [1.121, 2.605, 8.352], [9.322, 0.329, 12.096], [4.651, 5.591, 5.036], [5.046, 5.304, 8.19], [5.757, 1.38, 6.351], [9.102, 9.161, 9.515], [10.267, 6.33, 7.391], [9.729, 4.35, 12.082], [6.161, 8.542, 7.693], [0.676, 4.146, 8.196], [9.047, 0.163, 17.33], [8.3, 8.687, 6.024], [2.06, 7.514, 8.176], [2.782, 2.344, 5.96], [0.046, 10.038, 15.4], [6.246, 7.569, 5.25], [6.214, 5.723, 7.158], [7.64, 8.353, 9.687], [10.425, 8.25, 9.802], [9.95, 5.556, 11.057], [2.756, 3.814, 5.272], [6.211, 10.37, 5.876], [5.521, 2.437, 12.859], [10.495, 1.789, 7.511], [9.468, 9.701, 8.03], [2.093, 6.323, 5.866], [4.251, 1.66, 5.737], [5.028, 8.962, 10.173], [1.359, 2.122, 9.894], [2.982, 0.114, 10.775], [6.706, 8.83, 6.196], [8.045, 3.649, 5.892], [9.209, 0.438, 15.632], [3.699, 0.777, 14.098], [3.29, 5.213, 5.854], [7.722, 10.358, 15.353], [9.511, 1.974, 15.261], [5.294, 6.579, 9.268], [3.954, 2.231, 13.424], [5.593, 4.003, 9.042], [6.343, 1.774, 10.504], [5.643, 8.902, 15.945], [1.117, 7.121, 6.905], [6.424, 1.261, 12.072], [1.428, 1.684, 5.311], [7.371, 4.934, 5.064], [9.78, 4.975, 8.157], [2.721, 1.703, 10.707], [6.162, 5.963, 5.553], [6.855, 2.518, 5.915], [9.676, 9.382, 6.459], [8.59, 4.231, 7.332], [10.389, 1.69, 5.879], [6.044, 8.089, 9.232], [3.717, 4.89, 7.384], [0.492, 8.458, 6.214], [3.616, 9.134, 11.015], [9.169, 5.239, 9.633], [5.412, 2.394, 9.314], [9.394, 7.754, 13.076], [3.537, 9.191, 22.964], [9.601, 6.116, 15.433], [3.182, 9.132, 15.467], [7.034, 5.662, 19.122], [1.788, 2.79, 22.534], [1.788, 8.039, 22.532], [5.014, 6.798, 18.806], [7.039, 6.75, 22.901], [0.056, 0.414, 19.42], [3.537, 5.375, 21.434], [5.288, 8.038, 22.533], [2.414, 4.556, 16.866], [9.092, 6.822, 11.739], [5.664, 8.647, 18.452], [3.091, 2.749, 18.714], [0.041, 0.125, 21.433], [0.186, 7.16, 13.823], [1.774, 9.699, 17.812], [0.035, 3.941, 22.958], [5.286, 9.505, 21.145], [1.793, 1.105, 18.619], [6.977, 4.5, 17.329], [3.624, 3.002, 16.58], [4.773, 9.396, 14.04], [8.924, 1.497, 18.876], [5.381, 7.294, 13.979], [0.038, 6.751, 22.9], [3.539, 1.501, 22.907], [1.788, 4.254, 21.142], [6.58, 7.141, 15.543], [1.833, 4.365, 18.752], [8.79, 9.509, 21.141], [1.79, 1.528, 20.952], [8.791, 6.78, 20.946], [8.788, 2.788, 22.527], [0.039, 9.192, 22.958], [6.962, 9.865, 17.281], [7.035, 3.939, 22.954], [5.284, 1.526, 20.946], [7.039, 1.499, 22.898], [3.86, 9.492, 17.429], [9.086, 6.681, 18.704], [5.288, 6.777, 20.949], [5.492, 6.1, 16.962], [5.286, 2.789, 22.528], [8.787, 4.258, 21.139], [8.793, 1.529, 20.945], [0.037, 5.374, 21.432], [1.79, 6.776, 20.949], [7.038, 0.123, 21.432], [0.408, 2.757, 18.267], [3.538, 3.942, 22.96], [3.763, 3.369, 14.567], [7.037, 5.374, 21.432], [3.538, 0.124, 21.438], [7.995, 7.821, 17.081], [5.398, 3.258, 17.496], [3.512, 5.392, 19.374], [7.167, 0.482, 19.184], [2.44, 1.386, 16.6], [1.791, 9.503, 21.14], [8.789, 8.041, 22.529], [3.571, 0.196, 19.283], [3.538, 6.749, 22.904], [0.038, 1.5, 22.904], [5.285, 4.256, 21.138], [10.237, 8.193, 18.942], [7.038, 9.19, 22.958], [8.225, 7.24, 14.158], [10.43, 4.432, 14.96], [3.302, 7.706, 18.271], [0.347, 7.077, 16.557], [9.256, 9.323, 12.783], [10.128, 2.951, 13.506], [1.654, 8.158, 19.304], [5.842, 10.365, 12.592], [9.875, 3.382, 16.612], [8.137, 2.881, 17.716], [1.922, 0.131, 15.117], [5.266, 0.527, 17.238], [0.034, 8.97, 17.123], [6.91, 5.145, 12.645], [2.488, 6.575, 15.036], [0.149, 5.434, 19.341], [8.004, 1.304, 12.446], [3.633, 8.775, 12.579], [7.299, 5.147, 15.37], [5.141, 1.6, 18.92]]}, "structure_after_r2SCAN": {"cell_angstrom": [10.5, 10.5, 28.0], "elements": "O O O O O O O O O Si O O Si Si O Si Si Si O O O O O O O Si O O O O O Si O O O O O O O O O O Si Si Si O Si O O O Si O O O Si Si O O Si Si Si O Si O Si Si O O Si O Si Si O Hf O O Hf Hf Hf O O Hf Hf O O O O Hf O O O O Hf Hf Hf Hf Hf O O O O Hf Hf O O O Hf O Hf O O O Hf Hf O O Hf O O Hf O Hf O O O Hf Hf O O O O O O Hf O O O O O O O O O O O Mg Mg O Mg O Mg O Mg Ba Ba O O O O Mg", "tags": "0110111011010100010100100010011100100001110011011111110100010000010011112111221212211112112211111122211222221222112122222212122111112212221211111111111111111111", "positions_angstrom": [[2.528, 2.356, 7.578], [2.545, 8.124, 10.558], [9.167, 10.519, 10.409], [9.384, 2.866, 5.305], [3.008, 2.505, 12.189], [9.634, 5.411, 17.059], [0.279, 1.364, 12.347], [5.701, 1.542, 7.963], [4.017, 2.222, 9.88], [1.374, 7.508, 9.704], [9.777, 0.232, 5.575], [1.01, 6.07, 10.416], [1.121, 2.605, 8.352], [9.532, 0.479, 11.946], [4.651, 5.591, 5.036], [5.046, 5.304, 8.19], [5.757, 1.38, 6.351], [9.115, 9.179, 9.511], [10.267, 6.33, 7.391], [9.858, 4.46, 12.065], [6.161, 8.542, 7.693], [0.676, 4.146, 8.196], [9.693, 0.355, 17.132], [8.3, 8.687, 6.024], [2.06, 7.514, 8.176], [2.782, 2.344, 5.96], [0.646, 10.207, 15.18], [6.246, 7.569, 5.25], [6.214, 5.723, 7.158], [7.656, 8.364, 9.692], [10.466, 8.299, 9.794], [10.034, 5.635, 11.002], [2.756, 3.814, 5.272], [6.211, 10.37, 5.876], [5.76, 2.519, 12.628], [10.495, 1.789, 7.511], [9.468, 9.701, 8.03], [2.093, 6.323, 5.866], [4.251, 1.66, 5.737], [5.028, 9.009, 10.105], [1.438, 2.154, 9.889], [2.989, 0.129, 10.916], [6.706, 8.83, 6.196], [8.045, 3.649, 5.892], [9.841, 0.633, 15.44], [4.098, 0.851, 13.912], [3.29, 5.213, 5.854], [8.348, 10.601, 15.154], [10.169, 2.169, 15.1], [5.299, 6.592, 9.259], [4.243, 2.328, 13.279], [5.585, 4.011, 9.03], [6.581, 1.829, 10.342], [6.274, 9.144, 15.659], [1.117, 7.121, 6.905], [6.688, 1.338, 11.897], [1.428, 1.684, 5.311], [7.371, 4.934, 5.064], [9.78, 4.975, 8.157], [2.769, 1.719, 10.75], [6.162, 5.963, 5.553], [6.855, 2.518, 5.915], [9.676, 9.382, 6.459], [8.59, 4.231, 7.332], [10.389, 1.69, 5.879], [6.058, 8.098, 9.228], [3.717, 4.89, 7.384], [0.492, 8.458, 6.214], [3.671, 9.156, 11.028], [9.188, 5.26, 9.634], [5.48, 2.403, 9.297], [9.712, 7.908, 12.894], [4.181, 9.433, 22.755], [10.122, 6.292, 15.21], [3.741, 9.227, 15.362], [7.665, 5.862, 18.948], [2.432, 3.032, 22.325], [2.433, 8.281, 22.323], [5.636, 7.004, 18.633], [7.684, 6.992, 22.692], [0.695, 0.612, 19.22], [4.182, 5.617, 21.225], [5.933, 8.28, 22.324], [3.016, 4.788, 16.676], [9.214, 6.927, 11.651], [6.301, 8.833, 18.181], [3.707, 2.983, 18.511], [0.686, 0.367, 21.224], [0.568, 7.281, 13.477], [2.388, 9.926, 17.602], [0.68, 4.183, 22.749], [5.931, 9.747, 20.936], [2.421, 1.326, 18.424], [7.597, 4.677, 17.166], [4.22, 3.227, 16.424], [5.202, 9.431, 13.865], [9.577, 1.703, 18.666], [5.821, 7.35, 13.866], [0.683, 6.993, 22.691], [4.184, 1.743, 22.698], [2.433, 4.496, 20.933], [7.08, 7.316, 15.417], [2.461, 4.602, 18.559], [9.435, 9.751, 20.932], [2.435, 1.77, 20.743], [9.436, 7.022, 20.737], [9.432, 3.03, 22.318], [0.683, 9.434, 22.749], [7.592, 10.086, 17.052], [7.68, 4.181, 22.744], [5.929, 1.768, 20.737], [7.684, 1.741, 22.688], [4.49, 9.685, 17.27], [9.695, 6.891, 18.494], [5.932, 7.019, 20.74], [6.065, 6.236, 16.818], [5.931, 3.031, 22.318], [9.432, 4.5, 20.93], [9.438, 1.771, 20.736], [0.682, 5.616, 21.223], [2.435, 7.018, 20.74], [7.683, 0.365, 21.222], [1.02, 2.966, 18.094], [4.183, 4.184, 22.751], [4.201, 3.508, 14.388], [7.682, 5.616, 21.223], [4.183, 0.366, 21.229], [8.565, 7.994, 16.908], [6.028, 3.432, 17.29], [4.155, 5.598, 19.168], [7.803, 0.696, 18.971], [3.045, 1.615, 16.419], [2.435, 9.745, 20.931], [9.434, 8.283, 22.32], [4.21, 0.426, 19.077], [4.182, 6.992, 22.695], [0.683, 1.742, 22.695], [5.93, 4.498, 20.929], [10.86, 8.392, 18.706], [7.683, 9.432, 22.748], [8.667, 7.463, 14.088], [11.028, 4.637, 14.746], [3.935, 7.97, 18.226], [0.916, 7.281, 16.245], [9.567, 9.476, 12.634], [10.592, 3.099, 13.338], [2.253, 8.422, 19.138], [6.149, 10.409, 12.368], [10.52, 3.603, 16.424], [8.771, 3.068, 17.504], [2.513, 0.257, 15.053], [5.888, 0.72, 17.029], [0.664, 9.144, 16.897], [7.182, 5.1, 12.653], [2.926, 6.686, 14.609], [0.784, 5.666, 19.13], [8.235, 1.452, 12.347], [3.888, 8.725, 12.559], [7.873, 5.296, 15.213], [5.812, 1.794, 18.704]]}, "run_times": ["melt and quench of 2 cells with the learned potential PET-MAD, 64 runs (160 atoms): 1,922 to 4,741 s each on 4 vCPUs (AMD EPYC, Intel Xeon).", "r²SCAN relaxation, 128 runs (160 atoms): 96 to 1,049 s each on 16 vCPUs (AMD EPYC, Intel Xeon).", "HSE06 single point, 4 runs (160 atoms): 416 to 700 s each on 16 vCPUs (AMD EPYC, Intel Xeon)."]}